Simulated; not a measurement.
{"formula": "C14H12CuN2O10", "space_group": "P-1", "property": "magnetic ground state among collinear orders", "method": {"name": "r²SCAN+rVV10", "program": "dft", "known_error": "On insulators without a U in our tests, it told rightly whether a magnet has a net moment or is an antiferromagnet in 124 of 135, missed measured ordered moments by 0.4 μB on average, and gave an order to 9 of 22 that really have none. Its competing phases and elements may have used any of our builds. Put on one zero, their energies agreed within 0.13 meV per atom in nine of ten, but about one magnetic run in fifty ended in another state."}, "notes": ["The moments are spins alone, and a site's is that within a sphere whose radius is about 0.4 of its atom's shortest bond.", "A label such as N1 counts that element's sites, in the structure's order.", "r²SCAN binds monovalent Cu in oxides too weakly against divalent Cu and the metal, by about 0.1 eV for each Cu atom in our test against measurement. So it makes Cu₂O unstable against CuO and Cu, though the real one is stable.", "This is the lowest state found from 17 collinear starts.", "Without a U, the gap in r²SCAN+rVV10 of a compound with moments on an open d shell can be several times too narrow."], "caution": "Some of these results are doubtful; see the notes after them.", "structure": {"cell": {"a": 6.859, "b": 10.074, "c": 11.205, "alpha": 72.99, "beta": 82.48, "gamma": 84.43}, "sites": [["N", "2i", 0.0922, 0.3379, 0.2537], ["N", "2i", 0.3134, 0.6866, 0.241], ["H", "2i", 0.0168, 0.2625, 0.444], ["H", "2i", 0.0447, 0.1873, 0.0282], ["H", "2i", 0.1246, 0.9513, 0.5741], ["H", "2i", 0.1295, 0.2226, 0.705], ["H", "2i", 0.1628, 0.3561, 0.815], ["H", "2i", 0.1953, 0.4308, 0.6701], ["H", "2i", 0.3165, 0.784, 0.051], ["H", "2i", 0.373, 0.5425, 0.8295], ["H", "2i", 0.4067, 0.8223, 0.4677], ["H", "2i", 0.3876, 1.0141, 0.0725], ["H", "2i", 0.4104, 0.6174, 0.6843], ["H", "2i", 0.4694, 0.7486, 0.7934], ["Cu", "2i", 0.2146, 0.5081, 0.248], ["C", "2i", 0.0132, 0.2436, 0.3541], ["C", "2i", 0.0498, 0.8964, 0.7746], ["C", "2i", 0.0306, 0.2033, 0.1206], ["C", "2i", 0.0612, 0.8752, 0.6565], ["C", "2i", 0.1104, 0.0286, 0.7905], ["C", "2i", 0.1011, 0.3189, 0.1391], ["C", "2i", 0.2022, 0.4305, 0.0365], ["C", "2i", 0.2876, 0.5668, 0.4596], ["C", "2i", 0.3355, 0.6958, 0.3558], ["C", "2i", 0.3359, 0.7972, 0.1412], ["C", "2i", 0.3848, 0.8173, 0.3751], ["C", "2i", 0.379, 0.924, 0.1536], ["C", "2i", 0.4042, 0.9342, 0.2716], ["C", "2i", 0.4432, 0.0697, 0.2909], ["O", "2i", 0.1108, 0.1312, 0.6855], ["O", "2i", 0.1189, 0.3592, 0.7345], ["O", "2i", 0.1496, 0.0383, 0.8902], ["O", "2i", 0.22, 0.4702, 0.4285], ["O", "2i", 0.2425, 0.4156, 0.9293], ["O", "2i", 0.2427, 0.5361, 0.0668], ["O", "2i", 0.3098, 0.5614, 0.5697], ["O", "2i", 0.4128, 0.091, 0.3932], ["O", "2i", 0.454, 0.6114, 0.7654], ["O", "2i", 0.4895, 0.8387, 0.8137]], "relaxed_in": "r²SCAN+rVV10", "starting_structure": "a measured one from the Crystallography Open Database"}, "values": {"magnetic_order": "ferromagnetic", "kind_of_order_is_decided_in_this_method": false, "net_moment_μB_per_formula_unit": 1.0, "magnetisation_T": 0.032, "site_moments_μB": {"N1": 0.05, "N2": 0.05, "Cu": 0.68, "O4": 0.06, "O6": 0.06}}, "ground_state": {"method": "r²SCAN+rVV10", "program": "dft", "energy_above_hull_meV_per_atom": 161}, "notes_on_the_results": {"notes": ["The lowest orders that were compared lie within 1 meV per magnetic atom of each other, so in this method the crystal would order only below about 10 K, if at all, unless other pairs of spins couple more strongly.", "Its volume ends 7% smaller than in the measured structure from which it began. The calculation leaves out thermal and zero-point expansion.", "The magnetic order is undecided, since the lowest states are too close to rank with confidence. One of them has opposed spins and no net moment, and the values are for another."]}}